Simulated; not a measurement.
{"formula": "CaPdF4", "space_group": "I4/mcm", "property": "lattice thermal conductivity", "of": {"temperature_K": 300}, "method": {"name": "the phonons' Boltzmann equation with three-phonon, four-phonon and isotope scattering, and wave-like tunnelling between branches, on forces from r²SCAN", "program": "The DFT code, phono3py 4.13 and FourPhonon 1.3, with our own scripts for the force constants", "known_error": "In our test of r²SCAN near 300 K on 44 crystals that are bonded in three dimensions, it lay typically 13% above single crystals' measured values and 50% above polycrystals', and one in ten was off by a factor of 2."}, "notes": ["The crystal is taken as perfectly ordered, and any mixing of its elements on one kind of site, as in a solid solution, would usually lower the conductivity, and greatly if their masses differ widely.", "The conductivity is a mean over directions, for the perfect lattice as it is at 0 K, whether or not that survives to this temperature.", "The force constants were fitted to the forces in 76 randomly displaced supercells, with Born charges found by perturbation theory with r²SCAN.", "The strongest bonds set the cubic forces' share, which says little of a loosely held atom.", "The carriers' medians are weighted by the heat that each mode carries, and that of the free path needn't be the product of the other two. These medians follow whichever modes still carry the heat, so more scattering can raise them.", "Branches are counted from the lowest at each wavevector.", "The phonons' mesh has 810 wavevectors, and a listed mode's share of the heat is that of all its equivalent wavevectors together. The modes nearest Γ also stand for the longer waves that the mesh misses, so their shares, and those of the lowest frequencies, depend on the mesh.", "Tunnelling between branches is in the conductivity, and is left out of the shares of the heat and of the medians.", "The grains' walls are taken to scatter every phonon. The values by axis within one grain have the bulk crystal's tunnelling.", "Wavevectors q are in the reciprocal axes of the conventional cell.", "The remaining notes are on the crystal's structure and ground state.", "In our tests on compounds of Rh, Ir, Pd, Pt or Au with oxygen or a halogen, the gap in r²SCAN was typically 30 to 50% narrower than HSE06's, which may itself be too wide."], "caution": "The crystal's structure or ground state is in some doubt; see the notes after the results.", "values": {"conductivity_W_per_m_K": 6.1, "conductivity_by_axis_W_per_m_K": {"a": 5.6, "b": 5.6, "c": 7.2}, "isotopically_pure_conductivity_W_per_m_K": 6.1, "conductivity_in_100_nm_grains_W_per_m_K": 4.4, "conductivity_by_axis_within_one_100_nm_grain_W_per_m_K": {"a": 4.1, "b": 4.1, "c": 5.0}, "frequency_below_which_heat_is_carried_in_100_nm_grains_cm-1": {"50%": 79, "90%": 213}, "percent_of_heat_by_the_lowest_three_branches_in_100_nm_grains": 69, "lattice_thermal_diffusivity_mm2_per_s": 2.3, "isochoric_heat_capacity_MJ_per_m3_K": 2.65, "heat_carriers": {"median_free_path_nm": 26, "median_speed_km_per_s": 2.6, "median_lifetime_ps": 8.6, "percent_of_heat_capacity_that_carries_half_the_heat": 1.4}, "frequency_below_which_heat_is_carried_cm-1": {"50%": 63, "90%": 184}, "percent_of_heat_by_frequency_cm-1": {"0 to 25": 12, "25 to 50": 24, "50 to 75": 23, "75 to 100": 17, "100 to 125": 7, "125 to 150": 3, "150 to 175": 3, "175 to 200": 2, "200 to 225": 2, "225 to 250": 2, "over 250": 5}, "percent_of_heat_by_branch": {"1": 30, "2": 24, "3": 23, "4": 3, "5": 1, "6": 1, "7 to 36": 17}, "modes_that_carry_the_most_heat": [{"branch": 1, "at": "q = (1/9, 0, 1/5)", "equivalent_wavevectors": 8, "frequency_cm-1": 24, "speed_km_per_s": 2.6, "lifetime_ps": 80, "percent_of_heat": 3.9}, {"branch": 3, "at": "q = (1/9, 0, 1/5)", "equivalent_wavevectors": 8, "frequency_cm-1": 50, "speed_km_per_s": 5.3, "lifetime_ps": 16, "percent_of_heat": 3.2}, {"branch": 3, "at": "q = (0, 0, 1/5)", "equivalent_wavevectors": 2, "frequency_cm-1": 37, "speed_km_per_s": 5.7, "lifetime_ps": 44, "percent_of_heat": 2.8}, {"branch": 3, "at": "q = (1/9, 0, 0)", "equivalent_wavevectors": 4, "frequency_cm-1": 32, "speed_km_per_s": 4.8, "lifetime_ps": 28, "percent_of_heat": 2.7}, {"branch": 1, "at": "q = (1/9, 0, 0)", "equivalent_wavevectors": 4, "frequency_cm-1": 20, "speed_km_per_s": 3.0, "lifetime_ps": 68, "percent_of_heat": 2.5}, {"branch": 2, "at": "q = (1/9, 1/9, 1/5)", "equivalent_wavevectors": 8, "frequency_cm-1": 32, "speed_km_per_s": 2.8, "lifetime_ps": 38, "percent_of_heat": 1.8}, {"branch": 2, "at": "q = (1/9, 0, 1/5)", "equivalent_wavevectors": 8, "frequency_cm-1": 28, "speed_km_per_s": 3.0, "lifetime_ps": 29, "percent_of_heat": 1.8}, {"branch": 2, "at": "q = (1/9, 0, 0)", "equivalent_wavevectors": 4, "frequency_cm-1": 20, "speed_km_per_s": 3.0, "lifetime_ps": 48, "percent_of_heat": 1.8}], "heat_capacity_weighted_anharmonic_linewidth_percent_of_frequency": 2.5, "cubic_forces_at_classical_thermal_displacements_percent_of_harmonic": 20, "four_phonon_percent_of_heat_carrying_phonons_scattering": 6, "tunnelling_percent_of_conductivity": 7}, "structure": {"cell": {"a": 5.529, "c": 10.53}, "sites": [["Ca", "4a", 0, 0, 0.25], ["Pd", "4d", 0, 0.5, 0], ["F", "16l", 0.1766, 0.6766, 0.136]], "relaxed_in": "r²SCAN", "starting_structure": "a calculated one from the Materials Project"}, "ground_state": {"method": "r²SCAN", "program": "dft", "energy_above_hull_meV_per_atom": 8, "magnetic_order": "none"}, "notes_on_the_results": {"notes": ["The conductivity would be 6% higher without four-phonon scattering, and 1% lower in the relaxation-time approximation.", "Our own correction for the longest sound waves, which phono3py's mesh samples poorly, gives 10% of the conductivity.", "Tunnelling isn't calculated again for the mean values without four-phonon scattering, with one isotope of each element and in grains, but is held at 0.43 W/(m K).", "By the fitted force constants, the lowest optical mode at Γ is 109 cm⁻¹, moving the atoms mostly along c, with 64% of its kinetic energy on Pd and 36% on F; and the lowest mode of the waves that double the cell, at q = (1/2, 0, 1/2), is 82 cm⁻¹, with 53% of its kinetic energy on Pd, 33% on F and 15% on Ca.", "A separate calculation of its harmonic spectrum, by frozen waves, found no imaginary mode at its own wavevectors.", "The remaining notes are on the crystal's structure and ground state.", "Learned potentials relaxed some other structures of this formula and put them higher, and DFT didn't calculate them, so one may still be lower."]}, "run_times": {"this_property": ["Drawing of randomly displaced supercells: 1 s on 4 vCPUs (AMD EPYC).", "r²SCAN single point, 76 runs: from 10 s (36 atoms, 18 k-points) to 29 s (60 atoms, 24 k-points) on 16 vCPUs, summing to 19 min.", "r²SCAN single point, 4 runs (36 atoms, 12 k-points): 21 to 22 s each on 4 vCPUs (AMD EPYC), summing to 85 s.", "r²SCAN DFPT permittivity and Born charges with their ground state (12 atoms, 147 k-points, further k-points of its own for the field's response): 15 s on 16 vCPUs (AMD EPYC).", "phono3py and FourPhonon, phonon Boltzmann transport with three-phonon scattering and randomly sampled four-phonon processes, after a fit of force constants to given forces (12 atoms, 810 three-phonon q-points): 2.9 min on 16 vCPUs (AMD EPYC).", "Together these used 6.0 vCPU-hours."]}}